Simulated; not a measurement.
{"formula": "Ca2ZrTiO6", "space_group": "P2_1/c", "property": "orbital make-up of the electronic states", "method": {"name": "r²SCAN, with Löwdin's projections of the states", "program": "our DFT code", "known_error": "In our tests on 61 crystals, our DFT code and VASP agreed within 0.05 eV on a centre and 1 point on a share nine times in ten, but another choice of orbitals often changes a share by 10 to 60% of itself, and typically moves a centre by 0.1 eV, or by 0.3 for an early metal's d and 0.7 for a metal's p."}, "notes": ["Our DFT code projects the states on free atoms' orbitals, made orthogonal by Löwdin's method, and our own script averages over energy, so counts and shares are approximate.", "A shell's centre is the mean energy of the middle 80% of its filled states, over all its element's atoms, and its marks are the means around their 10% and 90% points. Its count includes its share of the bonds, so a formally empty shell has one too.", "What a shell has below the lowest energy that is counted, as in the 2s bands of N, O and F, is left out, so its count can be short.", "Energies are from the valence-band top, and states are counted down to −12 eV. A shell may have gaps between its marks, so its centre is a mean and needn't be a level. Weight in a distant band can pull a mark far out, and the centre too.", "The shares of the highest filled and the lowest empty state are means over any states that are degenerate with them. Those within 0.3 eV can differ, since a flatter band nearby can outweigh that state.", "The rest of the states lies in shells that aren't named, such as most elements' outer s, or in no orbital, as between the atoms. Most metals' empty p shells aren't projected on, so their neighbours' counts and shares take in part of that weight.", "The empty d shell of Ca is projected on for the shares, and not for the counts.", "The d shell of Ca is wide enough to take in part of the neighbours' states, so its weight in the filled states can be too high.", "The remaining notes are on the crystal's structure and ground state.", "In a wide-gap oxide of Ti, V, Nb, Ta, Mo or W, the gap in r²SCAN is typically 0 to 15% below the measured edge of absorption, by our tests."], "values": {"filled_shells": {"Zr 4d": {"electrons_per_atom": 1.8, "centre_eV": -2.75, "lower_mark_eV": -3.7, "upper_mark_eV": -1.1}, "Ti 3d": {"electrons_per_atom": 1.9, "centre_eV": -2.78, "lower_mark_eV": -3.6, "upper_mark_eV": -1.4}, "O 2p": {"electrons_per_atom": 5.1, "centre_eV": -1.68, "lower_mark_eV": -3.4, "upper_mark_eV": -0.3}}, "shares_within_0.3_eV_of_the_valence_band_top_percent": {"O 2p": 95, "Ca 3d": 2, "Zr 4d": 1, "the rest": 2}, "shares_within_0.3_eV_of_the_conduction_band_bottom_percent": {"Ti 3d": 72, "Zr 4d": 19, "O 2p": 5, "Ca 3d": 2, "the rest": 1}, "shares_of_the_highest_filled_state_percent": {"O 2p": 97, "Ca 3d": 1, "the rest": 2}, "shares_of_the_lowest_empty_state_percent": {"Ti 3d": 70, "Zr 4d": 23, "O 2p": 4, "Ca 3d": 2, "the rest": 1}}, "structure": {"cell": {"a": 5.47, "b": 5.62, "c": 9.523, "beta": 124.81}, "sites": [["Ca", "4e", 0.2623, 0.0491, 0.7501], ["Zr", "2a", 0, 0, 0], ["Ti", "2d", 0.5, 0, 0.5], ["O", "4e", 0.1645, 0.0303, 0.2582], ["O", "4e", 0.2601, 0.6975, 0.0487], ["O", "4e", 0.3556, 0.2119, 0.0503]], "relaxed_in": "r²SCAN", "starting_structure": "a calculated one from the Alexandria database"}, "ground_state": {"method": "r²SCAN", "program": "our DFT code", "energy_above_hull_meV_per_atom": 13, "magnetic_order": "none"}, "run_times": {"this_property": ["Our DFT code, r²SCAN single point with density of states, 2 runs (20 atoms, 100 k-points, 700-point k-mesh for the density of states): 24 to 35 s each on 16 vCPUs (AMD EPYC).", "Of these, the runs added for the analysis of the shells (methods run: r²SCAN) used 6.4 vCPU-minutes.", "Of these, the runs added for the analysis of the band edges (methods run: r²SCAN) used 9.3 vCPU-minutes.", "A calculation may also rest on runs that weren't added for it."]}}